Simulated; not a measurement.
{"material": "amorphous B₆₇Si₃₃ at 2.171 g/cm³", "family": "covalent amorphous films", "design": {"base": "B", "second": "Si", "second_percent": 33, "third": null, "third_percent": 0, "fourth": null, "fourth_percent": 0, "packing": 91}, "nominal_atomic_percent": {"B": 67.0, "Si": 33.0}, "method": "One cell of this glass, which learned potentials quenched from the melt and DFT then relaxed. One cell's values scatter about the glass's. Springs hindered gas molecules from forming while it was hot, and where there is Si they also hinder any O from bonding to C or H. The density is an input. So fast a quench leaves far more dangling bonds than a real film has, and the composition may really crystallise or unmix. VASP then calculated the cells in r²SCAN+rVV10 at one k-point, without spin. A cell counts as relaxed if no force is over 0.15 eV/Å. A learned potential proposes how the ions follow a strain or a field, and directions in which it slides are pinned. That can leave one cell's modulus a fifth too high. The moduli are Voigt's averages, an upper bound. Neighbours are counted within 0.4 Å of the sum of their covalent radii but not across four-membered rings, and their means are over the atoms other than hydrogen. The mean bond length averages each kind of bond's median, and leaves out bonds to hydrogen. The formation energy is from the elements' crystals and molecules, whose runs had their own cutoff and k-meshes, with no correction. The electrons' responses are plain r²SCAN's. The spectrum is of independent electrons on a finer mesh, with the empty bands raised by HSE06's shift. The index is at 633 nm, from ε∞ in a finite field, with that spectrum's dispersion. A defect's absorption can pull a cell's index below √ε∞.", "check_against_measurements": {"summary": "Against measurements on deposited films, at their measured densities, this method's mean error, and its root-mean-square error in a change, were: Young's modulus 15% high and 31% (9 cases, and 4 with no value); index 31% high and 76% (10 cases, and 7 with no value); dielectric constant κ 4% low and 23% (13 cases, and 1 with no value). Over amorphous materials of all sorts, they were 1% high and 2% for 50 bond lengths, and 1% high and 13% for 53 coordination numbers. The index did no better than predicting no change. No formation energy or thermal conductivity was compared.", "properties": {"Young's modulus": {"bar": "missed, with an error in a change of 31%, against a bar of 22% and 143% for predicting no change", "least_change_taken_as_resolved": "37%"}, "dielectric constant κ": {"bar": "missed, with an error in a change of 23%, against a bar of 15% and 40% for predicting no change", "least_change_taken_as_resolved": "27%"}, "mean bond length": {"bar": "missed, with an error in a change of 2.7% among films, against a bar of 2% and 22% for predicting no change", "least_change_taken_as_resolved": "4%"}, "mean coordination number": {"bar": "missed, with an error in a change of 13% (15% among films), against a bar of 10% and 69% for predicting no change", "least_change_taken_as_resolved": "17%"}}, "failed": {"refractive index": "an error in a change of 76%, against a bar of 3.5% and 18% for predicting no change"}}, "atoms_in_the_cell": {"B": 66, "Si": 33}, "density_g_per_cm3": 2.171, "youngs_modulus_gpa": 174.801, "mean_coordination": 4.99, "mean_bond_length_angstrom": 1.959, "formation_energy_ev_per_atom": 0.297, "pressure_gpa": -7.324, "bulk_modulus_gpa": 91.915, "shear_modulus_gpa": 73.878, "failures": [], "structure_from_the_learned_potential": {"cubic_cell_side_angstrom": 10.785, "positions_angstrom": {"B": [[7.232, 6.889, 0.689], [1.208, 4.667, 6.798], [2.446, 3.274, 0.045], [9.332, 3.895, 1.917], [0.317, 4.224, 5.266], [1.821, 3.995, 1.466], [7.831, 9.052, 6.73], [3.119, 2.866, 5.545], [4.193, 4.26, 8.115], [6.6, 9.846, 6.11], [0.116, 8.852, 2.083], [0.391, 0.946, 1.784], [5.464, 7.111, 2.978], [4.508, 5.979, 0.445], [2.836, 5.289, 3.94], [1.094, 1.199, 6.858], [9.808, 4.068, 9.827], [2.403, 4.528, 5.55], [8.663, 6.596, 8.427], [6.731, 7.905, 2.109], [4.303, 4.445, 3.215], [9.414, 6.488, 6.849], [10.509, 3.785, 6.881], [9.299, 9.591, 1.865], [1.304, 10.274, 2.176], [6.795, 6.091, 2.272], [3.998, 6.997, 1.912], [10.779, 1.292, 5.512], [2.603, 3.925, 2.946], [8.618, 3.472, 0.239], [1.133, 2.938, 7.676], [5.062, 8.477, 1.841], [9.121, 10.233, 0.257], [5.834, 6.837, 10.33], [6.333, 8.033, 6.575], [4.475, 7.774, 0.333], [0.247, 4.789, 1.553], [6.226, 0.655, 5.857], [2.592, 2.042, 6.967], [9.455, 0.545, 1.61], [10.383, 2.052, 7.043], [0.344, 2.648, 4.41], [0.158, 5.254, 10.534], [9.564, 4.985, 0.56], [2.819, 3.791, 7.096], [8.232, 9.632, 5.119], [7.162, 3.981, 7.205], [1.898, 3.312, 4.406], [6.152, 5.405, 0.686], [1.614, 5.474, 2.498], [9.258, 2.182, 1.233], [10.085, 8.685, 0.476], [2.602, 6.82, 3.049], [9.723, 2.334, 10.186], [5.922, 3.368, 8.442], [5.668, 4.804, 7.44], [6.205, 8.379, 0.439], [9.829, 2.832, 5.546], [1.833, 1.518, 5.132], [6.439, 1.825, 4.667], [10.473, 10.432, 2.839], [5.069, 5.533, 2.138], [1.202, 9.226, 0.739], [7.995, 7.484, 7.162], [10.408, 0.908, 0.184], [1.401, 0.245, 0.544]], "Si": [[3.381, 4.833, 9.931], [2.563, 8.037, 10.711], [4.807, 2.953, 4.407], [4.627, 10.373, 2.532], [7.752, 9.318, 3.128], [0.89, 3.136, 9.644], [1.046, 8.626, 6.11], [5.743, 1.426, 7.73], [1.534, 6.321, 9.552], [0.358, 2.823, 2.451], [5.772, 1.219, 0.678], [6.599, 0.685, 3.003], [8.178, 4.891, 3.381], [10.134, 10.295, 4.856], [6.261, 6.66, 8.188], [2.844, 8.322, 4.543], [8.98, 4.578, 7.992], [9.219, 1.349, 8.488], [4.455, 5.152, 5.445], [3.079, 1.366, 10.683], [0.621, 6.582, 7.352], [1.567, 10.244, 7.786], [7.8, 3.295, 5.249], [0.233, 10.023, 9.854], [2.612, 10.639, 3.71], [7.517, 10.569, 8.174], [9.93, 5.855, 4.799], [0.561, 7.205, 3.255], [9.087, 6.947, 10.524], [3.51, 0.842, 8.359], [7.087, 10.134, 10.49], [6.586, 3.559, 10.535], [5.098, 7.386, 5.008]]}}, "structure_relaxed_by_dft": {"cubic_cell_side_angstrom": 10.785, "positions_angstrom": {"B": [[7.252, 6.779, 0.651], [1.243, 4.784, 6.559], [2.376, 3.333, 0.068], [9.317, 3.912, 1.949], [0.108, 4.287, 5.171], [1.825, 4.032, 1.573], [7.714, 9.089, 6.439], [3.054, 2.869, 5.508], [4.291, 4.085, 8.263], [6.085, 9.67, 6.36], [0.194, 8.916, 2.041], [0.391, 1.002, 1.655], [5.501, 7.071, 2.954], [4.478, 5.966, 0.44], [3.059, 5.327, 4.219], [0.986, 1.2, 6.918], [9.78, 4.087, 9.802], [2.789, 4.608, 5.824], [8.566, 6.673, 8.422], [6.798, 7.785, 2.063], [4.372, 4.388, 3.226], [9.366, 6.548, 6.854], [10.564, 3.874, 6.835], [9.351, 9.617, 1.801], [1.374, 10.365, 2.101], [6.771, 5.988, 2.236], [4.023, 6.982, 1.945], [0.037, 1.37, 5.447], [2.588, 4.285, 3.009], [8.611, 3.47, 0.233], [1.12, 2.94, 7.653], [5.151, 8.475, 1.855], [9.115, 10.261, 0.168], [5.824, 6.781, 10.32], [6.233, 8.003, 6.601], [4.509, 7.768, 0.342], [0.217, 4.879, 1.498], [5.93, 0.48, 6.118], [2.523, 2.011, 6.908], [9.461, 0.586, 1.522], [10.337, 2.148, 6.994], [0.522, 2.746, 4.398], [0.026, 5.44, 10.48], [9.544, 4.973, 0.558], [2.955, 3.661, 7.2], [8.404, 9.523, 4.936], [7.387, 3.621, 7.421], [1.81, 3.99, 4.646], [6.122, 5.322, 0.658], [1.475, 5.648, 2.299], [9.166, 2.225, 1.283], [10.096, 8.715, 0.438], [2.616, 6.697, 3.126], [9.633, 2.344, 10.058], [5.999, 3.241, 8.516], [5.9, 4.654, 7.463], [6.252, 8.315, 0.394], [9.874, 2.891, 5.472], [1.837, 1.499, 5.202], [6.372, 1.797, 5.049], [10.536, 10.512, 2.74], [5.056, 5.492, 2.117], [1.258, 9.26, 0.671], [7.906, 7.499, 7.096], [10.395, 0.921, 0.035], [1.445, 0.292, 0.455]], "Si": [[3.369, 4.844, 9.915], [2.601, 8.052, 10.629], [4.759, 2.832, 4.419], [4.926, 10.439, 2.592], [8.089, 8.836, 3.121], [0.865, 3.154, 9.615], [1.043, 8.691, 6.001], [5.551, 1.312, 7.909], [1.531, 6.327, 9.429], [0.399, 2.84, 2.426], [5.511, 1.126, 0.595], [6.681, 10.785, 4.196], [8.105, 4.849, 3.406], [10.198, 10.388, 4.731], [6.303, 6.616, 8.237], [2.892, 8.346, 4.55], [9.046, 4.658, 8.006], [8.714, 1.879, 8.198], [4.802, 5.078, 5.532], [3.079, 1.431, 10.607], [0.633, 6.648, 7.186], [1.434, 10.205, 7.754], [7.833, 3.21, 5.32], [0.227, 10.01, 9.826], [2.733, 10.644, 3.665], [7.518, 10.557, 8.011], [9.807, 5.973, 4.718], [0.562, 7.276, 3.256], [9.136, 6.98, 10.474], [3.333, 0.775, 8.326], [7.046, 10.116, 10.37], [6.555, 3.43, 10.643], [5.12, 7.352, 4.961]]}}, "run_times": ["melt and quenches on learned NEPs in LAMMPS, and an anneal on PET-MAD-S 1.6, 6 runs (99 to 101 atoms): 4,663 to 5,884 s each on 4 vCPUs (AMD EPYC).", "r²SCAN+rVV10 relaxation in VASP, 6 runs (99 to 101 atoms): 346 to 851 s each on 16 vCPUs (AMD EPYC, Intel Xeon).", "r²SCAN response to a field in VASP, with no result, 3 runs: 25 to 53 s each on 16 vCPUs (AMD EPYC, Intel Xeon).", "r²SCAN+rVV10 elastic constants in VASP, 4 runs (99 to 101 atoms): 609 to 833 s each on 16 vCPUs (AMD EPYC, Intel Xeon).", "HSE06 levels in VASP, 4 runs (99 to 101 atoms): 45 to 54 s each on 16 vCPUs (AMD EPYC, Intel Xeon).", "r²SCAN optical spectrum in VASP, 4 runs (99 to 101 atoms): 184 to 223 s each on 16 vCPUs (AMD EPYC, Intel Xeon).", "r²SCAN response to a field in VASP (101 atoms): 1,045 s on 16 vCPUs (AMD EPYC).", "r²SCAN+rVV10 force constants in VASP (101 atoms): 621 s on 16 vCPUs (AMD EPYC).", "r²SCAN+rVV10 elastic constants in VASP, with no result, 2 runs: 308 to 406 s each on 16 vCPUs (AMD EPYC, Intel Xeon)."]}